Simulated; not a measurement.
{"formula": "CrFe14Ir", "space_group": "Cmmm", "property": "orbital make-up of the electronic states", "method": {"name": "r²SCAN, with Löwdin's projections of the states", "program": "our DFT code", "known_error": "In our tests on 61 crystals, our DFT code and VASP agreed within 0.05 eV on a centre and 1 point on a share nine times in ten, but another choice of orbitals often changes a share by 10 to 60% of itself, and typically moves a centre by 0.1 eV, or by 0.3 for an early metal's d and 0.7 for a metal's p."}, "notes": ["Our DFT code projects the states on free atoms' orbitals, made orthogonal by Löwdin's method, and our own script averages over energy, so counts and shares are approximate.", "A shell's centre is the mean energy of the middle 80% of its filled states, over all its element's atoms, and its marks are the means around their 10% and 90% points. Its count includes its share of the bonds, so a formally empty shell has one too.", "Energies are from the Fermi level, and states are counted down to −12 eV, or −17 for Cr 3d. A shell may have gaps between its marks, so its centre is a mean and needn't be a level. Weight in a distant band can pull a mark far out, and the centre too.", "Densities of states are of both spins, and are converged to about 5%, except beside narrow peaks and in dips. Those at the Fermi level are averaged over about 0.1 eV, so beside a steep edge they take in its tail.", "The rest of the states lies in shells that aren't named, such as most elements' outer s, or in no orbital, as between the atoms. Most metals' empty p shells aren't projected on, so their neighbours' counts and shares take in part of that weight.", "These states are calculated without spin–orbit coupling, which would split Ir 5d.", "The remaining notes are on the crystal's structure and ground state.", "r²SCAN puts the magnetic metals Cr, Fe and Co too low in energy beside many of their compounds, so one that has been made can seem unstable, most of all where that element is among its competing phases.", "The magnetic orders were compared without spin–orbit coupling, which is strong on Ir, and can change which is lowest.", "r²SCAN can give a metal moments that are too large, or that the real one lacks, and can choose the wrong order."], "values": {"filled_shells": {"Cr 3d": {"electrons_per_atom": 5.0, "centre_eV": -3.24, "lower_mark_eV": -5.0, "upper_mark_eV": -1.5}, "Fe 3d": {"electrons_per_atom": 6.7, "centre_eV": -2.54, "lower_mark_eV": -4.6, "upper_mark_eV": -0.8}, "Ir 5d": {"electrons_per_atom": 8.1, "centre_eV": -3.67, "lower_mark_eV": -5.6, "upper_mark_eV": -1.2}}, "states_at_the_fermi_level_per_eV_per_atom": 0.49, "mean_states_per_eV_per_atom_in_ranges_from_the_fermi_level": {"−1.5 to 0 eV": 1.2, "−0.3 to 0 eV": 0.57, "0 to 0.3 eV": 0.48, "0 to 1.5 eV": 0.7}, "shares_at_the_fermi_level_percent": {"Fe 3d": 72, "Cr 3d": 7, "Ir 5d": 4, "the rest": 17}, "states_at_the_fermi_level_per_eV_per_atom_of_its_element": {"Cr 3d": 0.56, "Fe 3d": 0.4, "Ir 5d": 0.28}}, "structure": {"cell": {"a": 5.723, "b": 8.253, "c": 8.155}, "sites": [["Cr", "2a", 0, 0, 0], ["Fe", "2c", 0.5, 0, 0.5], ["Fe", "2d", 0, 0, 0.5], ["Fe", "4e", 0.25, 0.25, 0], ["Fe", "4f", 0.25, 0.25, 0.5], ["Fe", "8n", 0, 0.2498, 0.251], ["Fe", "8o", 0.2498, 0, 0.2574], ["Ir", "2b", 0.5, 0, 0]], "relaxed_in": "r²SCAN", "starting_structure": "a calculated one from the Alexandria database"}, "ground_state": {"method": "r²SCAN", "program": "our DFT code", "energy_above_hull_meV_per_atom": 14, "magnetic_order": "ferrimagnetic"}, "notes_on_the_results": {"notes": ["Within 1.5 eV of the Fermi level the density of states, per eV and atom and averaged over about 0.1 eV, is highest (1.68) at −1.30 eV. Within 1.5 eV of the Fermi level it is lowest (0.45) at +0.10 eV."]}, "run_times": {"this_property": ["Our DFT code, r²SCAN single point with density of states (16 atoms, 320 k-points, 1,568-point k-mesh for the density of states, spin-polarised): 1.9 min on 16 vCPUs (AMD EPYC)."]}}